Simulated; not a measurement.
{"formula": "DyCuGe", "space_group": "P6_3mc", "property": "orbital make-up of the electronic states", "method": {"name": "r²SCAN, with Löwdin's projections of the states", "program": "our DFT code", "known_error": "In our tests on 61 crystals, our DFT code and VASP agreed within 0.05 eV on a centre and 1 point on a share nine times in ten, but another choice of orbitals often changes a share by 10 to 60% of itself, and typically moves a centre by 0.1 eV, or by 0.3 for an early metal's d and 0.7 for a metal's p."}, "notes": ["Our DFT code projects the states on free atoms' orbitals, made orthogonal by Löwdin's method, and our own script averages over energy, so counts and shares are approximate.", "A shell's centre is the mean energy of the middle 80% of its filled states, over all its element's atoms, and its marks are the means around their 10% and 90% points. Its count includes its share of the bonds, so a formally empty shell has one too.", "Energies are from the Fermi level, and states are counted down to −12 eV, or −17 for Dy 5d, Ge 4s and Ge 4p. A shell may have gaps between its marks, so its centre is a mean and needn't be a level. Weight in a distant band can pull a mark far out, and the centre too.", "Densities of states are of both spins, and are converged to about 5%, except beside narrow peaks and in dips. Those at the Fermi level are averaged over about 0.1 eV, so beside a steep edge they take in its tail.", "The rest of the states lies in shells that aren't named, such as most elements' outer s, or in no orbital, as between the atoms. Most metals' empty p shells aren't projected on, so their neighbours' counts and shares take in part of that weight.", "The d shell of Dy is wide enough to take in part of the neighbours' states, so its weight in the filled states and at the Fermi level can be too high.", "The remaining notes are on the crystal's structure and ground state.", "Dy is calculated as trivalent, with its 4f electrons held in the core, so their moment and levels are left out. Its PAW file is pslibrary's, regenerated with an added f projector that was set by agreement with VASP."], "structure": {"cell": {"a": 4.212, "c": 7.305}, "sites": [["Dy", "2a", 0, 0, 0], ["Cu", "2b", "1/3", "2/3", 0.2231], ["Ge", "2b", "1/3", "2/3", 0.7708]], "relaxed_in": "r²SCAN", "starting_structure": "a calculated one from the Materials Project"}, "values": {"filled_shells": {"Dy 5d": {"electrons_per_atom": 2.2, "centre_eV": -3.02, "lower_mark_eV": -7.8, "upper_mark_eV": -0.9}, "Cu 3d": {"electrons_per_atom": 9.7, "centre_eV": -3.64, "lower_mark_eV": -4.3, "upper_mark_eV": -2.7}, "Ge 4s": {"electrons_per_atom": 1.4, "centre_eV": -9.19, "lower_mark_eV": -10.0, "upper_mark_eV": -5.5}, "Ge 4p": {"electrons_per_atom": 3.4, "centre_eV": -2.91, "lower_mark_eV": -5.2, "upper_mark_eV": -1.1}}, "states_at_the_fermi_level_per_eV_per_atom": 0.15, "mean_states_per_eV_per_atom_in_ranges_from_the_fermi_level": {"−1.5 to 0 eV": 0.42, "−0.3 to 0 eV": 0.094, "0 to 0.3 eV": 0.32, "0 to 1.5 eV": 0.43}, "shares_at_the_fermi_level_percent": {"Dy 5d": 60, "Ge 4p": 18, "Cu 3d": 13, "Ge 4s": 1, "the rest": 9}, "states_at_the_fermi_level_per_eV_per_atom_of_its_element": {"Dy 5d": 0.27, "Cu 3d": 0.057, "Ge 4s": 0.004, "Ge 4p": 0.081}}, "ground_state": {"method": "r²SCAN", "program": "our DFT code", "energy_above_hull_meV_per_atom": 0, "magnetic_order_without_4f_moments": "none"}, "notes_on_the_results": {"notes": ["Within 1.5 eV of the Fermi level the density of states, per eV and atom and averaged over about 0.1 eV, is highest (1.03) at −1.20 eV. It stays above half of that from −1.98 to −1.02 eV, which reaches beyond those 1.5 eV. Within 1.5 eV of the Fermi level it is lowest (0.083) at −0.20 eV."]}, "run_times": {"this_property": ["Our DFT code, r²SCAN single point with density of states (6 atoms, 500 k-points, 2,916-point k-mesh for the density of states): 49 s on 4 vCPUs (AMD EPYC)."]}}